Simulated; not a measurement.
{"property": "binding of a point defect to a dislocation", "host": "BN", "host_structure": "zinc-blende", "dislocation": "perfect screw dislocation", "burgers_vector": "1/2⟨110⟩, 2.55 Å long", "line": "⟨110⟩", "form": "another bonding, which relaxed from the start 'shuffle set, in the middle of a six-membered ring' (rings as seen along the line)", "defect": "Sc in place of B", "series": ["Substitutes for B, and its vacancy, at the perfect screw dislocation (glide set) in c-BN, by defect", "Sc in place of B at the dislocations of c-BN, by dislocation"], "definition": "The defect's energy in the perfect crystal less that at its best place found at the core, each over the same cell without it, so that a positive value means attraction. The defect is defined by the atoms added and removed, and may take any shape. The main value has the Fermi level at the middle of each method's own gap, and on each side the charge that HSE06 makes stable there, among those found. The cores' own bands keep their filling.", "cell": "A periodic cell of 576 atoms, 10.2 Å long along the line, has two straight dislocations of opposite sign. Each lies 13 Å from the nearest other, and the cell was strained to cancel its mean stress, except along the line. They were begun undissociated, and the cell is too small for widely split partials. One dislocation takes the defect.", "method": "Plane-wave PAW DFT in our DFT code, at 0 K, with no vibrations or spin–orbit coupling. Every run has a cutoff of 330 eV (the middle of its fade, and below the program's default for many elements) and Gaussian smearing of 0.01 eV. r²SCAN relaxed the structures, at its own lattice. The values in HSE06 and a dielectric-dependent r²SCAN hybrid (22.4% exact exchange, which is 1/ε∞ in r²SCAN) are single points on those. Each supercell's energy follows our DFT code's search for lower electronic states, magnetic ones included. The reference is a perfect supercell of 576 atoms with the same length along the line. Forces are under 0.02 eV/Å, at the k-point (¼, ¼, ¼). Charged cells have Kumagai and Oba's correction, with r²SCAN's static permittivity (a mean of 6.9), and the two cells are aligned by the potential at the atoms farthest from the cores. A charge counts only where our own test finds its carriers bound to the defect, and not spread through the cell or along a core. A carrier that only a hybrid's own relaxation would trap is missed.", "search": "At the core the learned potential PET-MAD made 53 relaxations, from unlike sites and from random leaps. At each charge of the main search another learned potential relaxed 30 starts. DFT relaxed 5 structures: the lowest of those and some sites picked for their strain or bonding. The perfect crystal was searched likewise, with 1 in DFT.", "known_errors": "This kind of calculation missed its small check against measurements. In Si, r²SCAN binds neutral O 44% and neutral B 90% more strongly than measured, and neutral Au 53% more weakly, though measurements average over sites. A weaker check of sites, mostly against images of nitride alloys, passed with 9 of 10: in eight cases in GaN, AlN and diamond (four from one experiment) r²SCAN puts the solute on the observed side of the core, as its size alone would, and in GaN it picks the dislocation that gathers more Al, but not the one that gathers more Mg. Binding energies in other hosts, and the charge levels, are unchecked. In 15 repeats, a cell with 1.8 times the atoms changed r²SCAN's binding by 0.025 eV (3%) on average, and by up to 0.08 eV (20%) for a charged dopant in GaAs. In 5, a longer line changed it by 0.016 eV (1%) on average. In 29 random cases, two searches from different seeds, one twice as wide and neither with exchanges of atoms, gave main values within 0.05 eV in 25. For a vacancy and an interstitial in SiC they differed by 0.6 and 0.7 eV (19 and 66%). In 6 cases the energy at some charge differed by over 0.1 eV, so the other charges and the levels are less sure. On 67 bindings in 14 semiconductors, r²SCAN in VASP differed by 0.024 eV (2%) on average, and at most by 0.18 eV (43%), for Cu in InP. That leaves out five in which VASP ended in another spin state, and those in which it gave no value. In 58 tests of r²SCAN, PBEsol and RPBE on small cells, these settings gave forces within 0.5% of those at 600 eV with the default cores.", "charge": {"at_the_core": 0, "in_the_perfect_crystal": 0}, "binding_energy_eV": {"r²SCAN": 2.86, "HSE06": 2.85, "dielectric-dependent r²SCAN hybrid": 2.93}, "agreement": "All find attraction. They span 0.08 eV, or 3% of their mean size.", "charge_levels": {"about": "Transitions between the charges that count, in eV above the perfect crystal's valence edge, so with no shallow, hydrogen-like ones. HSE06 has only the charges that r²SCAN makes stable, or nearly so, in or near its gap, at the core or in the crystal. The core's are given only within the window in which the clean core stays neutral, as judged by the clean array's bands and by opening or forming a bond to trap two carriers, with like trials of one.", "r²SCAN": {"crystal's_gap": 5.0, "in_the_perfect_crystal": "none found", "window": [1.66, 3.68], "at_the_core": "none found", "binding_eV_with_the_Fermi_level_at_the_window's_ends": [2.86, 2.86]}, "HSE06": {"crystal's_gap": 5.79, "in_the_perfect_crystal": "none found", "window": [1.71, 4.51], "at_the_core": "none found", "binding_eV_with_the_Fermi_level_at_the_window's_ends": [2.85, 2.85]}}, "by_place": {"about": "r²SCAN's binding at each unlike place that it relaxed, with the charge 0 there and in the perfect crystal.", "columns": ["x from the core's middle (Å)", "y", "the clean site's volume (% over the crystal's)", "nearest atoms", "binding (eV)"], "rows": [[0.9, 2.3, 4.6, "5 N + 2 B at 1.93–2.35 Å", 2.86], [1.8, 0.3, 1.1, "4 N at 1.86–1.96 Å", 2.12], [-2.6, 0.4, -1.1, "4 N at 1.88–1.95 Å", 1.57], [-0.5, 0.2, 11.2, "4 N + 1 B at 1.75–2.18 Å", 1.28], [6.4, -6.0, 0.3, "4 N at 1.88–1.89 Å", 0.16, "between the dislocations"]]}, "structures_in_r²SCAN": {"about": "Of the main states. Atoms are given in Å from the guest, with z along the line, and at the core y normal to {111}. The crystal's nearest neighbours are 1.56 Å apart. A Löwdin charge depends on its basis, and suits only a comparison of the two places.", "clean_core": {"period_ang": 2.55, "in_5.11_ang_of_line": {"rings_of_3_4_5_or_7_atoms": {}, "atoms_without_their_four_usual_neighbours": {"B bonded to 3 N": 2, "N bonded to 3 B": 2}}, "shortest_and_longest_bonds_ang": {"B–N": [1.35, 1.72]}, "least_and_greatest_bond_angle_deg": [99, 122]}, "at_the_core": {"ang_from_the_core's_middle": 2.5, "clean_site's_Voronoi_volume_percent_over_the_crystal's": 4.6, "clean_site's_neighbours": {"N": 4}, "electron's_potential_energy_at_the_clean_site_over_the_far_atoms'_eV": -0.28, "nearest_atoms": "5 N + 2 B at 1.93–2.35 Å", "ang_off_its_site": 0.43, "host_atoms_that_moved_over_0.3_bonds": 0, "Lowdin_charge_e": 1.1, "moment_added_to_the_cell_muB": 0.0, "atoms": ["Sc 0.00 0.00 0.00", "N 0.11 1.85 0.53", "N 1.17 -0.70 -1.37", "N 0.95 -0.55 1.60", "N -1.68 -0.50 0.87", "N -1.38 -0.48 -1.78", "B -2.28 0.08 -0.40", "B 0.31 -0.04 -2.33", "B -0.66 2.23 -0.67", "B 0.98 -2.10 1.18", "N 0.17 1.54 -2.12", "B -1.56 -1.95 1.04", "B 1.61 2.16 0.37", "N -2.15 1.63 -0.52", "B 2.49 -0.04 -1.18", "B 2.37 0.01 1.47"]}, "in_the_perfect_crystal": {"nearest_atoms": "4 N at 1.88–1.89 Å", "ang_off_its_site": 0.02, "host_atoms_that_moved_over_0.3_bonds": 0, "Lowdin_charge_e": 1.08, "moment_added_to_the_cell_muB": 0.0, "relaxation_volume_from_the_cell's_pressure_ang3": 13.6, "atoms": ["Sc 0.00 0.00 0.00", "N -1.77 -0.64 0.00", "N 0.02 1.88 0.00", "N 0.91 -0.64 -1.52", "N 0.91 -0.64 1.52", "B 0.05 -0.03 -2.61", "B 0.05 -0.03 2.61", "B -2.28 -0.03 -1.29", "B -0.73 2.16 -1.29", "B -2.28 -0.03 1.29", "B -0.73 2.16 1.29", "B 1.51 2.16 0.00", "B -1.53 -2.14 0.00", "B 2.28 -0.03 -1.33", "B 0.79 -2.14 -1.33", "B 2.28 -0.03 1.33", "B 0.79 -2.14 1.33"]}}, "run_times": ["r²SCAN relaxation of the host alone in the dipole's cell, with a search for lower electronic states, in our DFT code (576 atoms): 15 s on one H100.", "a search of a defect's sites and shapes, with the learned potential PET-MAD, 2 runs (576 atoms): 401 to 594 s each on 16 vCPUs (AMD EPYC 9755).", "r²SCAN relaxation of the defect in the dipole's cell, with a search for lower electronic states, in our DFT code, 5 runs (576 atoms): 18 to 33 s each on one H100.", "relaxations with a learned potential, and not DFT, 6 runs (576 atoms): 6 to 8 s each on one shared H100.", "HSE06 single point of the defect in the dipole's cell, with a search for lower electronic states, in our DFT code (576 atoms): 28 s on one H100.", "HSE06 single point of the host alone in the dipole's cell, with a search for lower electronic states, in our DFT code (576 atoms): 22 s on one H100.", "r²SCAN relaxation of carriers that the clean core traps, in the dipole's cell, with a search for lower electronic states, in our DFT code, 8 runs (576 atoms): 23 to 86 s each on one H100.", "r²SCAN relaxation of the host after the guest has left, in the dipole's cell, with a search for lower electronic states, in our DFT code (576 atoms): 23 s on one H100.", "HSE06 single point of carriers that the clean core traps, in the dipole's cell, with a search for lower electronic states, in our DFT code (576 atoms): 24 s on one H100.", "dielectric-dependent r²SCAN hybrid single point of the defect in the dipole's cell, with a search for lower electronic states, in our DFT code (576 atoms): 43 s on one H100.", "dielectric-dependent r²SCAN hybrid single point of the host alone in the dipole's cell, with a search for lower electronic states, in our DFT code (576 atoms): 36 s on one H100.", "r²SCAN relaxation of the host alone in the perfect supercell, with a search for lower electronic states, in our DFT code (576 atoms): 13 s on one H100.", "r²SCAN relaxation of the defect in the perfect supercell, with a search for lower electronic states, in our DFT code (576 atoms): 17 s on one H100.", "HSE06 single point of the defect in the perfect supercell, with a search for lower electronic states, in our DFT code (576 atoms): 23 s on one H100.", "HSE06 single point of the host alone in the perfect supercell, with a search for lower electronic states, in our DFT code (576 atoms): 31 s on one H100.", "dielectric-dependent r²SCAN hybrid single point of the defect in the perfect supercell, with a search for lower electronic states, in our DFT code (576 atoms): 29 s on one H100.", "dielectric-dependent r²SCAN hybrid single point of the host alone in the perfect supercell, with a search for lower electronic states, in our DFT code (576 atoms): 41 s on one H100."]}